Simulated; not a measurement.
{"formula": "CaTe3O8", "space_group": "C2/c", "property": "point defect", "of": {"defect": "Cl on O's site", "site": ["O", "8f", 0.0989, 0.2415, 0.118]}, "method": {"name": "HSE06 supercell at one k-point, with the atoms held where r²SCAN left them after a search in PBEsol, and corrected for its size", "program": "VASP 6.6.1, with our DFT code for the band gap and the permittivities, and pydefect 0.10.1 for the correction", "known_error": "Twenty donors' levels were 0.13 eV from measured ones on average, but the eight deeper than 0.1 eV were 0.3 off and the worst 1.2."}, "notes": ["Only the nearest neighbours are listed, so longer bonds may be left out.", "The remaining notes are on the crystal's structure and ground state.", "The gap in r²SCAN is typically 20 to 30% too narrow, by our tests."], "caution": "Some of these results are doubtful; see the notes after them.", "values": {"host_band_gap_eV": 3.7, "stable_charges": [1, -1], "transition_levels": [{"charges": "+1/-1", "above_valence_band_eV": 2.41, "below_conduction_band_eV": 1.28}]}, "structure": {"cell": {"a": 12.58, "b": 5.693, "c": 10.031, "beta": 115.74}, "sites": [["Ca", "4e", 0, 0.4382, 0.25], ["Te", "4a", 0, 0, 0], ["Te", "8f", 0.2161, 0.0881, 0.858], ["O", "8f", 0.0804, 0.2181, 0.6619], ["O", "8f", 0.0989, 0.2415, 0.118], ["O", "8f", 0.1047, 0.0917, 0.4078], ["O", "8f", 0.1842, 0.3954, 0.9104]], "relaxed_in": "r²SCAN", "starting_structure": "a measured one from the Crystallography Open Database"}, "ground_state": {"method": "r²SCAN", "program": "our DFT code", "energy_above_hull_meV_per_atom": 0, "magnetic_order": "none"}, "notes_on_the_results": {"notes": ["Charges from +1 to −1 were calculated, in a supercell of 72 atoms whose images lie 10.0 Å apart. There, at one mean-value k-point, away from Γ, VASP relaxed twelve defect structures with PBEsol, and then, with r²SCAN, the best at each charge that the defect held. A relaxation stops, often at its first step in the second functional, once it is predicted to gain under 4 meV more in the first or 8 meV in the second, and that gain is counted. One that runs out of steps may have up to 50 meV left. The size correction (after Kumagai and Oba) uses a static permittivity of 12 to 32 by axis. Of three sites it is on the one that is lowest at a charge of +1, by 0.21 and 0.40 eV in PBEsol. Its other charges were started only there, and on another site its levels may differ. Of the four sites that O has, only three were calculated.", "VASP then ran HSE06 on three of the defect's structures and on the perfect cell, with the atoms held. Those are the states that were stable in r²SCAN or might become so, and the hybrid hasn't tested any other charge. The valence-band top is the perfect cell's highest level, moved by r²SCAN's step from its k-point to the true top, and the gap of 3.7 eV is HSE06's by our DFT code. These values leave out spin–orbit coupling, which narrows the ground state's gap by 0.04 eV.", "As the Fermi level rises through the gap, the defect's charge goes from +1 to −1. (+1/−1) lies 2.41 eV above the valence-band top and 1.28 eV below the conduction-band bottom. It takes more than one electron at once (negative U), and there the charge 0 lies 0.20 eV higher.", "Counting from the valence-band top, the study from r²SCAN's energies, in the same gap, has (+1/−1) at 2.46 eV.", "At a charge of +1, it has 2 Te at 2.39 to 2.71 Å, 1 Ca at 2.66 Å and 3 O at 2.75 to 2.79 Å, where O had 2 Te at 1.89 to 2.43 Å, 1 Ca at 2.45 Å and 2 O at 2.60 to 2.74 Å, and lies 0.5 Å off the site. At a charge of −1, it has 2 Te at 2.54 to 2.65 Å, 1 Ca at 2.62 Å and 4 O at 2.79 to 2.95 Å, where O had 2 Te at 1.89 to 2.43 Å, 1 Ca at 2.45 Å and 3 O at 2.60 to 2.86 Å, and lies 0.4 Å off the site.", "HSE06 often makes so wide a gap too narrow, by a few tenths of an eV or, in the widest, by over 2 eV, so levels may lie further from one edge or both than is given, and one just inside the true gap may be missed.", "The remaining notes are on the crystal's structure and ground state.", "An estimate puts this formula's other structure higher. It rests on a stored DFT result in our DFT code's r²SCAN+rVV10, shifted by a fit to the scale of our DFT code's r²SCAN. Only the shift depends on a structure that a learned potential relaxed."]}, "run_times": {"this_property": ["Our DFT code, r²SCAN single point (24 atoms, 30 k-points): 16 s on 4 vCPUs (Intel Xeon).", "Our DFT code, HSE06 single point with band energies (24 atoms, 30 k-points, bands at 7 k-points): 4.0 min on 16 vCPUs (AMD EPYC).", "Our DFT code, r²SCAN single point with band energies (24 atoms, 60 k-points, bands at 4 k-points): 22 s on 4 vCPUs (AMD EPYC).", "Our DFT code, r²SCAN DFPT Γ-point phonons, permittivity and Born charges with their ground state (24 atoms, 30 k-points, further k-points of its own for the field's response): 2.4 min on 4 vCPUs (Intel Xeon 6975P-C).", "pydefect, finite-size charge corrections, 13 runs: 2 to 5 s each on 4 vCPUs, summing to 34 s.", "Its runs, timed or not, include those on the perfect crystal, and the semilocal search for the defect's structures."]}}